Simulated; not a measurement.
{"formula": "As2SeS2", "space_group": "P2_1/c", "property": "self-trapping of a carrier as a small polaron", "of": {"carrier": "hole"}, "method": {"name": "r²SCAN+rVV10 supercell at one k-point, searched from several distortions in PBEsol, with the carrier's self-interaction avoided by taking its energy from an orbital of the distorted, neutral cell and its forces from a run with a twentieth of it", "program": "VASP 6.6.1, with our DFT code for the permittivities", "known_error": "In 34 cases in oxides and halides, of which only three were free holes, it agreed with measurement on whether a carrier traps itself."}, "notes": ["A starting distortion around a single atom was calculated for S, Se and As.", "Only a few of the crystal's bonds and sites were distorted, so a trap elsewhere isn't ruled out.", "The remaining notes are on the crystal's structure and ground state.", "The gap in r²SCAN+rVV10 is typically 20 to 30% too narrow, by our tests."], "caution": "The crystal's structure or ground state is in some doubt; see the notes after the results.", "structure": {"cell": {"a": 4.483, "b": 9.458, "c": 11.921, "beta": 107.48}, "sites": [["As", "4e", 0.053, 0.1288, 0.2785], ["As", "4e", 0.2881, 0.673, 0.9833], ["Se", "4e", 0.1802, 0.0825, 0.6633], ["S", "4e", 0.0602, 0.7044, 0.5987], ["S", "4e", 0.3688, 0.6313, 0.3831]], "relaxed_in": "r²SCAN+rVV10", "starting_structure": "a calculated one from the Alexandria database"}, "values": {"trapping_energy_eV": 0.0}, "ground_state": {"method": "r²SCAN+rVV10", "program": "our DFT code", "energy_above_hull_meV_per_atom": 20, "magnetic_order": "none"}, "notes_on_the_results": {"notes": ["The supercell has 60 atoms, and its images lie 9.5 Å apart. In that cell, at one mean-value k-point, away from Γ, VASP relaxed seven starting distortions with PBEsol, in which none bound the hole, and then the likeliest of them with r²SCAN+rVV10. In r²SCAN+rVV10, at that k-point, the undistorted cell's highest filled orbital is 54% on S, 24% on As and 23% on Se, counting only what lies within spheres about the atoms.", "No self-trapped hole was found. From the likeliest starting structure it spread too far to count as localised in both functionals, even when the forces that it exerts on the atoms were artificially increased. So the trapping energy is given as 0. A large polaron, wider than the cell, isn't ruled out.", "The remaining notes are on the crystal's structure and ground state.", "The crystal lies 20 meV per atom above another structure of this formula, one from our own calculations in space group P2_1/c too but with its atoms arranged differently."]}, "run_times": {"this_property": ["Our DFT code, r²SCAN single point, 2 runs (20 atoms): 12 s (20 k-points) and 32 s (84 k-points) on 4 vCPUs (Intel Xeon 6975P-C).", "Our DFT code, r²SCAN single point with band energies, 2 runs (20 atoms, 20 k-points): 24 s (bands at 19 k-points) and 32 s (bands at 63 k-points) on 4 vCPUs.", "Our DFT code, r²SCAN DFPT Γ-point phonons, permittivity and Born charges with their ground state (20 atoms, 48 k-points, further k-points of its own for the field's response): 8 s on one H100 GPU.", "pydefect, finite-size charge corrections: 3 s on 4 vCPUs (Intel Xeon)."]}}